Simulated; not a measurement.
{"formula": "Pa2Br8F", "space_group": "Immm", "property": "Bader charges", "method": {"name": "r²SCAN+rVV10, with Bader's analysis of the density", "program": "our DFT code", "known_error": "In our tests on over 100 crystals, our DFT code's and VASP's mean charges of an element differed by 0.01 e in the median, and by about 0.3 e at most, in perchlorates, where our DFT code's match a calculation with all the electrons."}, "notes": ["Sites are numbered by element in the order of the structure's list, and are given only where an element's atoms differ by 0.05 e or more.", "A Bader charge is not an oxidation state: in a salt it's usually smaller, and in an alloy it also counts how the atoms share the space.", "Our own script averages the atoms' charges, and gives any maximum of the density on a bond between two like atoms of a non-metal or metalloid to those atoms.", "Electrons between the atoms, as in an electride, count as an atom's unless the density has a maximum there.", "The values leave out spin–orbit coupling.", "The remaining notes are on the crystal's structure and ground state.", "Few compounds of Pa have been made, so a missing competing phase is likelier than usual.", "A partly filled 5f shell has several states in r²SCAN, and a calculation can end in one that is up to 0.1 eV per atom above the lowest, with another gap and another ranking of the magnetic orders.", "r²SCAN+rVV10 can give a metal moments that are too large, or that the real one lacks, and can choose the wrong order."], "caution": "The crystal's structure or ground state is in some doubt; see the notes after the results.", "values": {"mean_charges_e": {"Pa": 2.48, "Br": -0.53, "F": -0.75}, "charges_of_unlike_sites_e": {"Br1": -0.5, "Br2": -0.6, "Br3": -0.51}, "mean_basin_volumes_Å3": {"Pa": 19.6, "Br": 40.0, "F": 15.1}}, "structure": {"cell": {"a": 5.693, "b": 10.598, "c": 13.758}, "sites": [["Pa", "4i", 0, 0, 0.1645], ["Br", "4i", 0, 0, 0.3574], ["Br", "4j", 0.5, 0, 0.1408], ["Br", "8l", 0, 0.2502, 0.1455], ["F", "2a", 0, 0, 0]], "relaxed_in": "r²SCAN+rVV10", "starting_structure": "a calculated one from the Alexandria database"}, "ground_state": {"method": "r²SCAN+rVV10", "program": "our DFT code", "energy_above_hull_meV_per_atom": 101, "magnetic_order": "antiferromagnetic"}, "notes_on_the_results": {"notes": ["The basins leave out 10% of the cell, where the density is under 0.001 electrons per bohr³.", "The remaining notes are on the crystal's structure and ground state.", "The ground state's moments on protactinium are the spins alone, without the orbital moments that spin–orbit coupling brings. The real moments on protactinium, and their order, may be quite different, or they may vanish.", "The ground state's Fermi level lies less than 0.1 eV above a gap of about 1.8 eV, with 2 electrons between them for every 22 atoms, and less than 0.1 eV below a gap of about 0.7 eV, with 2 holes between them for every 22 atoms. r²SCAN puts the filled 5f levels of protactinium too high and the empty ones too low, which can close a gap. Such salts are usually insulators, so the real crystal may well have a gap."]}, "run_times": {"this_property": ["Our DFT code, r²SCAN+rVV10 single point with Bader charges (22 atoms, 128 k-points, spin-polarised): 2.7 min on 16 vCPUs (Intel Xeon)."]}}